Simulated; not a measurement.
{"formula": "ZnSn2Se4", "space_group": "C2", "property": "refractive index and optical absorption", "method": {"name": "r²SCAN+rVV10 by independent particles, moved to HSE06's gap, without excitons, local fields, phonons or spin–orbit coupling", "program": "dft", "known_error": "In our tests on 54 crystals with direct gaps over 1.2 eV, it missed the refractive index measured below the gap by 3% on average, while Abbe numbers were about a quarter too high, and absorption near the edge was often only half the measured."}, "notes": ["Coordinates of k are in the reciprocal axes of the conventional cell."], "caution": "Some of these results are doubtful; see the notes after them.", "structure": {"cell": {"a": 8.092, "b": 9.977, "c": 6.256, "beta": 127.75}, "sites": [["Zn", "2a", 0, 0, 0], ["Sn", "2b", 0, 0.2877, 0.5], ["Sn", "2b", 0, 0.749, 0.5], ["Se", "4c", 0.2312, 0.8726, 0.9487], ["Se", "4c", 0.2304, 0.0944, 0.4684]], "relaxed_in": "r²SCAN+rVV10", "starting_structure": "a calculated one from the Alexandria database"}, "values": {"refractive_index_at_long_wavelengths": 3.3, "electronic_permittivity": 11.3, "refractive_index_at_589_nm": 2.64, "refractive_index_at_589_nm_by_polarisation": {"perpendicular to the ab plane": 1.54, "along a": 3.16, "along b": 3.23}, "birefringence_at_long_wavelengths": 1.356, "birefringence_at_589_nm": 1.69, "abbe_number": null, "onset_of_direct_absorption_at_1_per_μm_eV": 1.27, "onset_above_band_gap_eV": 0.74, "onset_of_direct_absorption_at_10_per_μm_eV": 1.44, "direct_absorption_at_589_nm_per_μm": 25, "efficiency_of_an_ideal_solar_cell_0.5_μm_thick_by_direct_absorption_percent": 8.6}, "ground_state": {"method": "r²SCAN+rVV10", "program": "dft", "energy_above_hull_meV_per_atom": 112, "magnetic_order": "none"}, "notes_on_the_results": {"notes": ["Every transition is moved up by 0.32 eV, which makes the least direct gap 1.26 eV, as in HSE06. The band gap in HSE06 is 0.53 eV, and without phonons nothing is absorbed between the two.", "The transition across r²SCAN+rVV10's least direct gap, at a point near k = (0, 1, 0.25), is weak: its Kane energy 2|p|²/m is 0.76 eV, as a mean over polarisations. The first transition at that point whose mean Kane energy is 1 eV or more lies 0.38 eV higher.", "Some polarisation reaches 1 per μm at 1.26 eV, and at 1.38 eV all of them do, a spread of 0.11 eV. The first polarisation lies at 48° from c and the last at 5° from a, 85° apart.", "Up to 8 eV, the mean ε₂, smoothed by 0.1 eV, has peaks of 19 at 1.6 eV and 11 at 5.1 eV.", "Light of 589 nm lies above the direct gap, so the index there is the real part of a complex one, which we haven't tested and which can change fast with the wavelength. The mean index rises by 0.0890 from 656 to 486 nm, for an Abbe number of 18.5, which doesn't count, since the crystal absorbs at or near those wavelengths.", "The mean indices, the absorption, its onsets and the efficiency are from n and k averaged over the three principal polarisations, whose permittivities are the eigenvalues of the complex tensor. The electronic permittivity is the mean of those eigenvalues in the static limit, and so needn't be the mean index squared. At 589 nm the three polarisations have indices of 1.54, 3.16 and 3.23, and coefficients 4πk/λ of 58, 6.3 and 10 per μm. The onsets that are given for single polarisations are for linear ones, which needn't be these. Where the polarisations differ much, a real film or powder can be far from their mean, depending on its grains' size and orientation. Strong transitions at lower photon energies push at least one polarisation's ε₁ near or below zero there. Local fields and those transitions' lifetimes would move and weaken that resonance, so the values at this wavelength are only rough.", "Sunlight (AM1.5G) offers 65.8 mA/cm² above the band gap of 0.53 eV, of which a film 500 nm thick on a mirror, with no reflection at its front, absorbs 36.7 by direct transitions. With only the radiative loss of a perfect absorber with that gap, a film's efficiency would be 8.6%. With so indirect a gap a real film also absorbs with a phonon's help, as silicon does, and could be far more efficient.", "Spin–orbit coupling, which is left out, narrows the least direct gap by 0.10 eV, and may move the onsets by as much.", "The onsets share the error of HSE06's gap. In our tests on 27 semiconductors to which it gave under 1 eV, HSE06 missed the measured gap by 0.2 eV on average.", "The remaining notes are on the crystal's structure and ground state.", "In r²SCAN+rVV10, a gap as narrow as this crystal's is often half the real one, or less."]}, "run_times": {"this_property": ["HSE06 single point with band energies (7 atoms, 90 k-points, bands at 6 k-points): 31 s on 16 vCPUs (AMD EPYC).", "r²SCAN+rVV10 single point with independent-particle optics (7 atoms, 168 k-points, 84-point k-mesh for the optics, 88 bands, k·p interpolation between the k-points): 47 s on 4 vCPUs (AMD EPYC).", "r²SCAN+rVV10 single point with independent-particle optics (7 atoms, 168 k-points, 1 k-point for the optics, 12 empty bands): 38 s on 4 vCPUs (AMD EPYC).", "Together these used 14 vCPU-minutes."]}}